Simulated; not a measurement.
{"series": "Crystals in Cmcm with 2+4+4 Tl and 2+4 X in the primitive cell: Hall coefficients", "what_changes": "the element X, and at times its site or the structure's type", "about": "These values are gathered from the members' own records, and the series may have further members that aren't given here. A pair of members is compared in the methods that have both. The methods disagree on it if two put it in opposite orders, each by more than any stated margin, and it's otherwise too close to tell if one is within that margin. Signs are counted likewise. A percentage is null where the mean size is within the margin. Agreement between methods doesn't show that they're right.", "quantities": [{"quantity": "the mean weak-field Hall coefficient at 295 K, for equal mean free paths, in 1e-10 m³/C", "methods_and_checks": ["Plane-wave PAW DFT, on perfect crystals at zero pressure, some of which may really be disordered, or stable only at another pressure or temperature. The main method is r²SCAN. Every method takes the main one's 0 K lattice. The transport is semiclassical, and the scattering isn't calculated: all states are assumed to have equal paths. The mean is a third of the Hall tensor's trace, and is negative for electrons. Our Hall coefficients missed their lab check, which was fixed beforehand for equal paths. In 15 nonmagnetic compounds at room temperature, two of them silicides and none an aluminide, the main method's differed from the measured ones by a median 59%, with one sign wrong, and 5 of 14 elements' signs were wrong too. For equal times the compounds' differed by 57%, with no sign wrong. With the phonons' own scattering they differed by 39%, with no sign wrong, in the 14 that gave a value. Most of the measurements are of films or were read off figures, and three doubtful ones were left out. Other studies of three of our worst misses, which we looked for only afterwards, differ from those used by up to tenfold and lie nearer to ours, so these figures may overstate our errors up to twofold."], "members": [{"member": "Ca3Tl5 (Cmcm)", "note": "In HSE06 the program warned of a possible lower state, with a gap or unpaired spins, though true metals can get that warning too. None was searched for. For a field along at least one axis, the Hall coefficient's sign depends on the scattering. In r²SCAN its bands' parts of the mean Hall coefficient for equal paths nearly cancel, so unequal scattering could change even its sign.", "r²SCAN": -1.32, "PBEsol": -0.192, "LAK": -1.19, "HSE06": -1.27, "r²SCAN with spin–orbit coupling": 3.81}, {"member": "Sr3Tl5 (Cmcm)", "note": "In HSE06 the program warned of a possible lower state, with a gap or unpaired spins, though true metals can get that warning too. None was searched for. For a field along at least one axis, the Hall coefficient's sign depends on the scattering.", "r²SCAN": -2.79, "PBEsol": -1.56, "LAK": -3.14, "HSE06": -3.07, "r²SCAN with spin–orbit coupling": 3.14}, {"member": "Y3Tl5 (Cmcm)", "note": "In HSE06 the program warned of a possible lower state, with a gap or unpaired spins, though true metals can get that warning too. None was searched for. For a field along at least one axis, the Hall coefficient's sign depends on the scattering. In r²SCAN its bands' parts of the mean Hall coefficient for equal paths nearly cancel, so unequal scattering could change even its sign.", "r²SCAN": -2.71, "PBEsol": -1.91, "LAK": -2.95, "HSE06": -2.68, "r²SCAN with spin–orbit coupling": -1.87}, {"member": "La3Tl5 (Cmcm)", "note": "In HSE06 the program warned of a possible lower state, with a gap or unpaired spins, though true metals can get that warning too. None was searched for. In r²SCAN its bands' parts of the mean Hall coefficient for equal paths nearly cancel, so unequal scattering could change even its sign.", "r²SCAN": -3.28, "PBEsol": -1.62, "LAK": -3.05, "HSE06": -2.49, "r²SCAN with spin–orbit coupling": -4.9}], "agreement": {"margin": 0.05, "all methods": {"on_each_member's_sign": {"agree": 2, "disagree": 2}, "on_each_pair's_order": {"agree": 3, "disagree": 3}}, "PBEsol against r²SCAN": {"on_each_member's_sign": {"agree": 4, "disagree": 0}, "on_each_pair's_order": {"agree": 4, "disagree": 2}, "mean_difference": 1.2, "mean_absolute_difference_as_percent_of_the_mean_size": 47.7, "mean_absolute_difference_in_changes_between_members_as_percent_of_their_mean_size": 45.0}, "LAK against r²SCAN": {"on_each_member's_sign": {"agree": 4, "disagree": 0}, "on_each_pair's_order": {"agree": 5, "disagree": 1}, "mean_difference": -0.0575, "mean_absolute_difference_as_percent_of_the_mean_size": 9.4, "mean_absolute_difference_in_changes_between_members_as_percent_of_their_mean_size": 35.4}, "HSE06 against r²SCAN": {"on_each_member's_sign": {"agree": 4, "disagree": 0}, "on_each_pair's_order": {"agree": 4, "disagree": 2}, "mean_difference": 0.147, "mean_absolute_difference_as_percent_of_the_mean_size": 11.4, "mean_absolute_difference_in_changes_between_members_as_percent_of_their_mean_size": 54.2}, "r²SCAN with spin–orbit coupling against r²SCAN": {"on_each_member's_sign": {"agree": 2, "disagree": 2}, "on_each_pair's_order": {"agree": 5, "disagree": 1}, "mean_difference": 2.57, "mean_absolute_difference_as_percent_of_the_mean_size": 133.9, "mean_absolute_difference_in_changes_between_members_as_percent_of_their_mean_size": 452.0}}}, {"quantity": "the mean weak-field Hall coefficient at 295 K, for equal relaxation times, in 1e-10 m³/C", "methods_and_checks": ["Plane-wave PAW DFT, on perfect crystals at zero pressure, some of which may really be disordered, or stable only at another pressure or temperature. The main method is r²SCAN. Every method takes the main one's 0 K lattice. The transport is semiclassical, and the scattering isn't calculated: all states are assumed to have equal times. The mean is a third of the Hall tensor's trace, and is negative for electrons. Our Hall coefficients missed their lab check, which was fixed beforehand for equal paths. In 15 nonmagnetic compounds at room temperature, two of them silicides and none an aluminide, the main method's differed from the measured ones by a median 59%, with one sign wrong, and 5 of 14 elements' signs were wrong too. For equal times the compounds' differed by 57%, with no sign wrong. With the phonons' own scattering they differed by 39%, with no sign wrong, in the 14 that gave a value. Most of the measurements are of films or were read off figures, and three doubtful ones were left out. Other studies of three of our worst misses, which we looked for only afterwards, differ from those used by up to tenfold and lie nearer to ours, so these figures may overstate our errors up to twofold."], "members": [{"member": "Ca3Tl5 (Cmcm)", "note": "In HSE06 the program warned of a possible lower state, with a gap or unpaired spins, though true metals can get that warning too. None was searched for. For a field along at least one axis, the Hall coefficient's sign depends on the scattering. In r²SCAN its bands' parts of the mean Hall coefficient for equal paths nearly cancel, so unequal scattering could change even its sign.", "r²SCAN": -1.14, "PBEsol": -0.602, "LAK": -1.49, "HSE06": -1.41, "r²SCAN with spin–orbit coupling": 4.61}, {"member": "Sr3Tl5 (Cmcm)", "note": "In HSE06 the program warned of a possible lower state, with a gap or unpaired spins, though true metals can get that warning too. None was searched for. For a field along at least one axis, the Hall coefficient's sign depends on the scattering.", "r²SCAN": -2.07, "PBEsol": -1.51, "LAK": -2.56, "HSE06": -2.44, "r²SCAN with spin–orbit coupling": 0.573}, {"member": "Y3Tl5 (Cmcm)", "note": "In HSE06 the program warned of a possible lower state, with a gap or unpaired spins, though true metals can get that warning too. None was searched for. For a field along at least one axis, the Hall coefficient's sign depends on the scattering. In r²SCAN its bands' parts of the mean Hall coefficient for equal paths nearly cancel, so unequal scattering could change even its sign.", "r²SCAN": -5.24, "PBEsol": -5.06, "LAK": -5.38, "HSE06": -4.96, "r²SCAN with spin–orbit coupling": -3.28}, {"member": "La3Tl5 (Cmcm)", "note": "In HSE06 the program warned of a possible lower state, with a gap or unpaired spins, though true metals can get that warning too. None was searched for. In r²SCAN its bands' parts of the mean Hall coefficient for equal paths nearly cancel, so unequal scattering could change even its sign.", "r²SCAN": -5.22, "PBEsol": -4.97, "LAK": -5.67, "HSE06": -5.94, "r²SCAN with spin–orbit coupling": -2.7}], "agreement": {"margin": 0.05, "all methods": {"on_each_member's_sign": {"agree": 2, "disagree": 2}, "on_each_pair's_order": {"agree": 5, "disagree": 1}}, "PBEsol against r²SCAN": {"on_each_member's_sign": {"agree": 4, "disagree": 0}, "on_each_pair's_order": {"agree": 5, "disagree": 0, "too_close_to_tell": 1}, "mean_difference": 0.382, "mean_absolute_difference_as_percent_of_the_mean_size": 11.2, "mean_absolute_difference_in_changes_between_members_as_percent_of_their_mean_size": 9.2}, "LAK against r²SCAN": {"on_each_member's_sign": {"agree": 4, "disagree": 0}, "on_each_pair's_order": {"agree": 5, "disagree": 0, "too_close_to_tell": 1}, "mean_difference": -0.358, "mean_absolute_difference_as_percent_of_the_mean_size": 10.5, "mean_absolute_difference_in_changes_between_members_as_percent_of_their_mean_size": 7.4}, "HSE06 against r²SCAN": {"on_each_member's_sign": {"agree": 4, "disagree": 0}, "on_each_pair's_order": {"agree": 5, "disagree": 0, "too_close_to_tell": 1}, "mean_difference": -0.27, "mean_absolute_difference_as_percent_of_the_mean_size": 12.0, "mean_absolute_difference_in_changes_between_members_as_percent_of_their_mean_size": 20.1}, "r²SCAN with spin–orbit coupling against r²SCAN": {"on_each_member's_sign": {"agree": 2, "disagree": 2}, "on_each_pair's_order": {"agree": 5, "disagree": 0, "too_close_to_tell": 1}, "mean_difference": 3.22, "mean_absolute_difference_as_percent_of_the_mean_size": 94.2, "mean_absolute_difference_in_changes_between_members_as_percent_of_their_mean_size": 74.4}}}, {"quantity": "the transverse magnetoresistance at 295 K, in 10 T and for a path of 10 nm, in %", "methods_and_checks": ["Plane-wave PAW DFT, on perfect crystals at zero pressure, some of which may really be disordered, or stable only at another pressure or temperature. The main method is r²SCAN. Every method takes the main one's 0 K lattice. The transport is semiclassical, and the scattering isn't calculated: all states are assumed to have equal paths. It's a mean over three axes at right angles, and has no lab check."], "members": [{"member": "Ca3Tl5 (Cmcm)", "note": "In HSE06 the program warned of a possible lower state, with a gap or unpaired spins, though true metals can get that warning too. None was searched for.", "r²SCAN": 4.3, "PBEsol": 4.9, "LAK": 4.1, "HSE06": 4.5, "r²SCAN with spin–orbit coupling": 4.2}, {"member": "Sr3Tl5 (Cmcm)", "note": "In HSE06 the program warned of a possible lower state, with a gap or unpaired spins, though true metals can get that warning too. None was searched for.", "r²SCAN": 4.5, "PBEsol": 4.9, "LAK": 4.4, "HSE06": 4.5, "r²SCAN with spin–orbit coupling": 4.0}, {"member": "Y3Tl5 (Cmcm)", "note": "In HSE06 the program warned of a possible lower state, with a gap or unpaired spins, though true metals can get that warning too. None was searched for.", "r²SCAN": 4.8, "PBEsol": 4.6, "LAK": 4.9, "HSE06": 4.8, "r²SCAN with spin–orbit coupling": 3.7}, {"member": "La3Tl5 (Cmcm)", "note": "In HSE06 the program warned of a possible lower state, with a gap or unpaired spins, though true metals can get that warning too. None was searched for.", "r²SCAN": 4.6, "PBEsol": 4.7, "LAK": 4.7, "HSE06": 4.6, "r²SCAN with spin–orbit coupling": 3.5}], "agreement": {"margin": 0.01, "all methods": {"on_each_member's_sign": {"agree": 4, "disagree": 0}, "on_each_pair's_order": {"agree": 0, "disagree": 6}}, "PBEsol against r²SCAN": {"on_each_member's_sign": {"agree": 4, "disagree": 0}, "on_each_pair's_order": {"agree": 0, "disagree": 5, "too_close_to_tell": 1}, "mean_difference": 0.225, "mean_absolute_difference_as_percent_of_the_mean_size": 7.1, "mean_absolute_difference_in_changes_between_members_as_percent_of_their_mean_size": 168.8}, "LAK against r²SCAN": {"on_each_member's_sign": {"agree": 4, "disagree": 0}, "on_each_pair's_order": {"agree": 6, "disagree": 0}, "mean_difference": -0.025, "mean_absolute_difference_as_percent_of_the_mean_size": 2.7, "mean_absolute_difference_in_changes_between_members_as_percent_of_their_mean_size": 68.8}, "HSE06 against r²SCAN": {"on_each_member's_sign": {"agree": 4, "disagree": 0}, "on_each_pair's_order": {"agree": 5, "disagree": 0, "too_close_to_tell": 1}, "mean_difference": 0.05, "mean_absolute_difference_as_percent_of_the_mean_size": 1.1, "mean_absolute_difference_in_changes_between_members_as_percent_of_their_mean_size": 37.5}, "r²SCAN with spin–orbit coupling against r²SCAN": {"on_each_member's_sign": {"agree": 4, "disagree": 0}, "on_each_pair's_order": {"agree": 1, "disagree": 5}, "mean_difference": -0.7, "mean_absolute_difference_as_percent_of_the_mean_size": 15.4, "mean_absolute_difference_in_changes_between_members_as_percent_of_their_mean_size": 225.0}}}]}